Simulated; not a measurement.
{"subject": "Diffusion of one W adatom on Ru(0001) with Al in a quarter of its top layer", "series": ["Adatoms on Ru(0001) with Al in a quarter of its top layer, in which the adatom changes", "W adatoms on Ru(0001), with a solute in a quarter of its top layer, in which the solute changes"], "substrate": "The cell has Al₄Ru₆₀ and one adatom, in 10.76 × 10.76 Å at 60°, and is 21.9 Å high. It was cut from the hcp crystal (a = 2.691 Å in PBEsol, and r²SCAN+rVV10's c/a of 1.577), with close-packed rows along x, and its lowest 32 atoms are held. The added element's arrangement is a chosen model, p(2×2), and wasn't compared with others, such as mixed, clustered or misfitted ones. The clean slab was relaxed in each semilocal method, also from one random shake, which found nothing lower by over 0.02 eV. No other reconstruction was tried, whatever the real face does.", "method": {"PBEsol": "Plane-wave PAW in the DFT code, with a cutoff of 420 eV (the middle of a smooth one), 3 × 3 k-points centred on Γ, Gaussian smearing of 0.15 eV extrapolated to zero, and a dipole correction. Sites and saddles were run without spin, unless a test of each found a lower magnetic state. Each site and saddle is converged to 0.03 eV/Å on DFT's own forces, and each saddle's DFT curvature along its path is negative or nearly zero, unless a doubt says otherwise. Forces had an SCF tolerance of 1e-6 eV an atom, which is looser than the default. Each energy had the default, and the program's search for lower electronic states. In a magnetic slab that search keeps the order of the slab's moments.", "r²SCAN+rVV10": "Converged in the same way at its own lattice constant (+0.2%), with a cutoff of 450 eV. Its points began at PBEsol's, and it had no search of its own for other sites or paths.", "RPBE": "Converged in the same way at its own lattice constant (+1.6%), with a cutoff of 420 eV. Its points began at PBEsol's, and it had no search of its own for other sites or paths.", "search": "The learned potential PET-MAD-S v1.6.0 and then PET-OMAD-S v1.0.0, corrected to this case's 18 PBEsol points, proposed the structures. From 9 unlike places it found 2 sites and traced 1 path between sites, and 1 exchange with one surface atom, of which DFT followed the lowest if it came within about 0.6 eV of the hops. Every energy here is DFT's, but which sites a saddle joins, and the stability of each point in other directions, rest on that corrected potential. An exchange that DFT didn't follow can still end far below the adatom's lowest site.", "left_out": "The energies have no zero-point or thermal part, and no spin–orbit coupling. The cell is neutral, and the surface has no defects but those named."}, "known_errors": ["No measurement on a strained, capped, alloyed or partly covered metal was compared. Against 87 measured barriers on flat faces, mostly of metals, r²SCAN+rVV10's median error is 26% (0.08 eV), more often too high than too low, which misses our mark of 20%. Between cases that share an adatom or a substrate and differ by over 0.1 eV, it has the right order in 169 of 186 pairs, with a mean error of 47% of the mean difference. The measurements have errors too, and those of different laboratories sometimes differ severalfold. On the 67 that all three have, the median errors are 25% in r²SCAN+rVV10, 26% in PBEsol and 19% in RPBE.", "Against 26 measured adsorption energies of metal atoms, nearly all on metals, r²SCAN+rVV10's median error is 26% (0.53 eV; always guessing the measured median gives 15%), and it binds too strongly in 21. That misses our mark of 10%.", "A harder search from other starts, begun on another potential, was made for 24 random cases of this sort. It changed none of 31 barriers by over 0.03 eV, and 2 more had a value in only one of the searches. Rearranged structures are only met by chance, and it met one over 0.1 eV below the usual search's lowest in 1 of those cases. In one its lowest site was 1.6 eV (20%) higher.", "In 15 random cases on flat metals, two more layers with a finer k-mesh and more vacuum changed barriers by a mean of 0.01 eV (2% of their mean size) and at most 0.03 eV, and adsorption energies by a mean of 0.04 eV (1% or less of their mean size) and at most 0.14 eV. In 1 case the larger cell gave no barrier. In one more the two cells' lowest sites were unlike structures, 2.8 eV apart.", "In 11 random cases on flat metals, a wider cell changed barriers by a mean of 0.01 eV (3% of their mean size) and at most 0.07 eV, and adsorption energies by a mean of 0.04 eV (1% of their mean size) and at most 0.11 eV. In one more the two cells' lowest sites were unlike structures, 1.1 eV apart."], "meanings": "An adsorption energy is from the clean slab and the free atom, and is negative where the atom binds. A barrier for hopping is the highest saddle on the lowest route that was found from the adatom's lowest site to a copy of it, less that site's energy. A structure counts as rearranged, and not as a site, if an atom of the slab has left its place, or if the adatom lies over 2 Å below where it would touch the slab from above (by covalent radii).", "doubts": ["Some of these results are doubtful; see the notes after them."], "energies_eV": {"barrier for hopping, in the easiest direction": {"PBEsol": 1.609, "r²SCAN+rVV10": 1.597, "RPBE": 1.448}, "adsorption energy": {"PBEsol": -7.673, "r²SCAN+rVV10": -6.794, "RPBE": -6.338}}, "agreement_between_methods": ["The barrier for hopping spans 0.161 eV among these 3 methods, or 10% of their mean size.", "The adsorption energy spans 1.335 eV among these 3 methods, or 19% of their mean size.", "They agree on the sign of each energy that more than one of them gives."], "rates_per_second": {"about": "At 25, 100, 250 and 400 °C, for crossing one copy of that saddle from the site that its barrier counts from, by transition-state theory with no tunnelling or recrossing. Every method takes PBEsol's prefactors, which treat the adatom alone, on a held slab, as a quantum harmonic oscillator. The prefactors haven't been checked against measurements, and an error of 0.1 eV in a barrier changes a rate 49-fold at 25 °C and 5.6-fold at 400 °C.", "hopping, in the easiest direction": {"prefactor": "3.1e12, 3.1e12, 3.0e12, 3.0e12 (from vibrations of 3.2, 3.2 and 5.8 THz at the site, and 3.4 and 5.6 THz across the saddle)", "PBEsol": "1.9e-15, 5.7e-10, 9.6e-4, 2.7e0", "r²SCAN+rVV10": "3.1e-15, 8.2e-10, 1.3e-3, 3.4e0", "RPBE": "1.0e-12, 8.5e-8, 3.4e-2, 4.4e1", "fastest_over_slowest": "5.3e2, 1.5e2, 36, 16"}}, "routes_in_PBEsol": {"barrier for hopping, in the easiest direction": "Routes of this height span the whole plane. On the corrected potential one of them has 2 moves, of 3.1 and 3.1 Å, and advances by (-5.4, 0.0) Å."}, "sites_and_saddles_in_PBEsol": {"lowest site": {"place": "an hcp hollow (above an atom of the second layer)", "nearest_neighbours_A": "3 Ru at 2.33", "height_over_the_clean_slab's_outermost_atom_A": 1.51, "most_displaced_atom_of_the_slab": "Ru, by 0.16 Å", "adatom's_Bader_charge_e": 0.44, "adatom's_Hirshfeld_moment_muB": 0.0, "change_in_the_work_function_eV": -0.58, "atoms_around_the_adatom_A": "W 0.00 0.00 0.00; Ru 0.00 1.68 -1.61; Ru 1.46 -0.84 -1.61; Ru -1.46 -0.84 -1.61; Al 0.00 -3.12 -1.51; Al 2.70 1.56 -1.51; Al -2.70 1.56 -1.51; Ru 0.00 0.00 -3.77"}, "saddle of the hop": {"energy_over_the_lowest_site_eV": 1.609, "place": "0.3 Å from a bridge", "nearest_neighbours_A": "1 Ru at 2.22, 1 Ru at 2.41", "height_over_the_clean_slab's_outermost_atom_A": 1.51, "most_displaced_atom_of_the_slab": "Al, by 0.36 Å", "adatom's_Bader_charge_e": 0.0, "adatom's_Hirshfeld_moment_muB": 0.0, "change_in_the_work_function_eV": -0.53, "adatom's_rough_share_of_the_motion_along_the_path": 0.7, "atoms_around_the_adatom_A": "W 0.00 0.00 0.00; Ru 1.39 0.26 -1.71; Ru -0.25 -1.89 -1.48; Al -1.88 0.27 -1.65; Ru -0.26 2.40 -1.59; Ru 2.52 -2.16 -1.70; Ru -0.20 1.03 -3.78; Ru -2.95 -2.19 -1.69; Ru 2.59 2.61 -1.67; Al 3.88 0.21 -1.45; Ru 1.15 -1.33 -3.78"}, "other site 1": {"energy_over_the_lowest_site_eV": 0.322, "place": "an fcc hollow (above no atom of the second layer)", "nearest_neighbours_A": "3 Ru at 2.32", "height_over_the_clean_slab's_outermost_atom_A": 1.53, "most_displaced_atom_of_the_slab": "Ru, by 0.22 Å", "adatom's_Bader_charge_e": 0.46, "adatom's_Hirshfeld_moment_muB": 0.0, "change_in_the_work_function_eV": -0.53, "atoms_around_the_adatom_A": "W 0.00 0.00 0.00; Ru 0.00 -1.72 -1.57; Ru 1.49 0.86 -1.57; Ru -1.49 0.86 -1.57; Al 2.68 -1.55 -1.52; Al -2.68 -1.55 -1.52; Al 0.00 3.10 -1.52; Ru -1.34 -0.77 -3.80; Ru 1.34 -0.77 -3.80; Ru 0.00 1.55 -3.80"}}, "clean_surface": {"work_function_eV": {"PBEsol": 4.94, "r²SCAN+rVV10": 4.95, "RPBE": 4.67}, "top_layer's_d_band_centre_from_the_Fermi_level_eV": {"PBEsol": {"Ru": -1.4}}, "largest_Hirshfeld_moment_of_an_atom_muB": {"PBEsol": 0.0, "r²SCAN+rVV10": 0.41, "RPBE": 0.0}}, "free_atom": {"moment_muB": {"PBEsol": 6.0, "r²SCAN+rVV10": 6.0, "RPBE": 6.0}, "note": "Each is that method's lowest state, while the real atom has 4 unpaired electrons (by ASE's table)."}, "notes_on_the_results": {"doubts": ["The clean slab is magnetic in r²SCAN+rVV10 (up to 0.41 μB on an atom), but not in PBEsol and RPBE. That magnetism may be an error of the functional, which its values then carry."]}, "run_times": ["r²SCAN+rVV10 relaxation of a bulk metal in the DFT code (2 atoms): 12 s on 8 vCPUs (AMD EPYC).", "r²SCAN+rVV10 relaxation of a clean slab (64 atoms): 1,965 s on 16 vCPUs (AMD EPYC).", "PBEsol relaxation of a bulk metal in the DFT code (2 atoms): 8 s on 8 vCPUs (AMD EPYC).", "PBEsol relaxation of a clean slab, 2 runs (64 atoms): 27 to 189 s each on 16 vCPUs (AMD EPYC).", "search for sites and paths on the learned potential PET-MAD-S v1.6.0 (65 atoms): 355 s on 8 vCPUs (AMD EPYC).", "PBEsol single points that steer the search in the DFT code, 5 runs (65 atoms): 99 to 278 s each on 16 vCPUs (AMD EPYC, Intel Xeon, Intel Xeon 6975P-C).", "search for sites and paths on the learned potential PET-OMAD-S v1.0.0, corrected to the DFT points so far, 2 runs (65 atoms): 178 to 180 s each on 8 vCPUs (AMD EPYC).", "PBEsol points that settle a minimum, and its search for lower states, in the DFT code, 2 runs (65 atoms): 282 to 327 s each on 16 vCPUs (Intel Xeon 6975P-C).", "PBEsol points that settle a saddle, and its search for lower states, in the DFT code (65 atoms): 369 s on 16 vCPUs (Intel Xeon 6975P-C).", "PBEsol single point of a clean slab, with the search for lower states, in the DFT code (64 atoms): 198 s on 16 vCPUs (AMD EPYC).", "PBEsol states of a free atom in the DFT code (1 atoms): 13 s on 8 vCPUs (AMD EPYC).", "PBEsol single points for the adatom's vibrations in the DFT code, 2 runs (65 atoms): 165 to 174 s each on 16 vCPUs (Intel Xeon, Intel Xeon 6975P-C).", "r²SCAN+rVV10 single point of a clean slab, with the search for lower states, in the DFT code (64 atoms): 326 s on 16 vCPUs (AMD EPYC).", "r²SCAN+rVV10 states of a free atom in the DFT code (1 atoms): 31 s on 8 vCPUs (AMD EPYC).", "r²SCAN+rVV10 points that settle a minimum, and its search for lower states, in the DFT code (65 atoms): 2,198 s on 16 vCPUs (Intel Xeon 6975P-C).", "r²SCAN+rVV10 points that settle a saddle, and its search for lower states, in the DFT code (65 atoms): 2,438 s on 16 vCPUs (AMD EPYC).", "RPBE relaxation of a bulk metal in the DFT code (2 atoms): 8 s on 8 vCPUs (AMD EPYC).", "RPBE relaxation of a clean slab, 2 runs (64 atoms): 40 to 232 s each on 16 vCPUs (AMD EPYC).", "RPBE single point of a clean slab, with the search for lower states, in the DFT code (64 atoms): 195 s on 16 vCPUs (AMD EPYC).", "RPBE states of a free atom in the DFT code (1 atoms): 13 s on 8 vCPUs (AMD EPYC).", "RPBE points that settle a minimum, and its search for lower states, in the DFT code (65 atoms): 514 s on 16 vCPUs (Intel Xeon).", "RPBE points that settle a saddle, and its search for lower states, in the DFT code (65 atoms): 405 s on 16 vCPUs (Intel Xeon 6975P-C)."]}